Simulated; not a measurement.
{"material": "amorphous Ta₅₉Nb₂₃Al₁₈", "nominal_atomic_percent": {"Al": 18.0, "Nb": 23.0, "Ta": 59.0}, "how_its_cells_were_made": "The learned potential PET-MAD-S 1.6 cooled 6 melts of about 100 atoms (starting temperature 3000 to 3400 K) at 33 to 110 K/ps, with its pressure corrected to DFT's, to 45% of their starting temperature, and then to 300 K in a few ps. VASP, in r²SCAN at one k-point, without spin, then relaxed each glass's atoms and volume at 0 K. So fast a quench leaves more disorder than a real glass has, and the composition may really crystallise or unmix.", "cell": "Number 2 of 6. One cell's values scatter about the glass's.", "atoms_in_the_cell": {"Al": 18, "Nb": 23, "Ta": 59}, "structure": {"method": "A learned potential's quench, relaxed in r²SCAN by VASP.", "cubic_cell_side_angstrom": 12.169, "positions_angstrom": {"Al": [[9.62, 6.62, 12.07], [3.17, 12.01, 3.52], [0.38, 0.81, 2.23], [1.91, 7.16, 10.43], [10.9, 9.13, 2.81], [2.01, 0.29, 5.89], [10.06, 0.08, 7.16], [11.42, 11.25, 9.85], [5.03, 6.23, 6.54], [8.49, 4.83, 4.46], [4.77, 11.44, 1.39], [7.26, 8.48, 8.73], [6.79, 2.42, 5.26], [0.14, 3.4, 6.46], [7.26, 0.53, 10.4], [10.13, 3.78, 8.49], [5.96, 10.84, 8.57], [7.04, 4.18, 2.25]], "Nb": [[6.86, 10.15, 11.2], [3.28, 5.53, 8.65], [11.7, 10.82, 0.63], [9.83, 1.42, 9.74], [11.35, 0.82, 4.98], [0.79, 5.86, 7.58], [0.62, 10.86, 3.95], [7.75, 7.17, 6.11], [5.04, 1.44, 11.89], [0.67, 3.52, 9.51], [0.04, 8.21, 12.11], [8.75, 10.85, 8.92], [10.99, 3.69, 3.97], [0.77, 5.49, 4.3], [1.73, 10.11, 10.29], [8.2, 9.49, 3.65], [9.63, 4.48, 1.7], [7.95, 6.8, 2.48], [9.44, 11.66, 11.7], [2.1, 11.18, 0.82], [9.5, 2.56, 6.09], [5.6, 4.84, 4.39], [6.93, 7.61, 11.45]], "Ta": [[2.81, 4.6, 5.89], [4.88, 3.88, 0.82], [0.19, 1.37, 11.5], [2.27, 6.33, 1.25], [7.51, 1.14, 7.65], [2.71, 2.36, 7.54], [7.76, 2.36, 0.28], [5.77, 8.0, 4.34], [9.92, 3.88, 11.14], [8.68, 2.14, 3.2], [7.45, 10.04, 6.34], [4.42, 3.58, 9.97], [10.35, 1.8, 1.04], [2.85, 9.88, 5.37], [0.04, 5.19, 11.9], [12.16, 8.66, 8.96], [4.36, 6.16, 11.33], [5.18, 3.47, 7.21], [4.98, 8.91, 6.88], [5.77, 1.63, 2.73], [5.05, 0.14, 6.35], [11.48, 6.46, 2.08], [2.42, 8.13, 7.57], [2.88, 1.73, 1.58], [4.07, 2.24, 4.72], [3.12, 11.14, 8.08], [4.42, 8.56, 9.62], [8.62, 6.1, 9.35], [8.16, 0.09, 4.89], [0.28, 10.63, 7.0], [7.33, 3.21, 9.64], [0.3, 1.12, 8.19], [7.19, 5.07, 11.8], [3.61, 8.73, 0.13], [10.21, 10.09, 5.38], [10.08, 11.65, 2.81], [6.23, 9.14, 1.67], [9.66, 8.86, 10.46], [9.9, 8.21, 7.57], [2.53, 1.11, 10.26], [3.19, 4.29, 2.99], [0.57, 3.61, 1.78], [6.03, 5.93, 9.04], [2.44, 3.74, 11.76], [7.49, 11.85, 1.69], [7.68, 4.48, 7.06], [4.23, 11.13, 10.85], [1.23, 8.38, 2.72], [5.11, 6.48, 1.95], [10.38, 5.51, 6.55], [1.45, 2.41, 4.2], [4.97, 1.15, 8.97], [10.11, 7.09, 4.39], [8.96, 9.29, 0.94], [11.21, 6.24, 9.64], [5.73, 10.94, 3.96], [3.7, 9.27, 2.82], [3.13, 6.95, 4.5], [0.31, 8.2, 5.58]]}}, "density": {"method": "The volume that VASP's r²SCAN gave after the learned potential's quench.", "known_error": "Against 31 measured amorphous metals it was 3% high on average, and its root-mean-square error in a change was 9%.", "g_per_cm3": 12.3}, "resistivity": {"method": "Calculated by the Kubo–Greenwood formula, in r²SCAN without spin, by our plane-wave PAW DFT code, at 500 eV on a shifted 3×3×3 mesh. The formula's delta function is broadened to a half-width of 0.1 eV at 1/e of its height. The conductivity is averaged over the axes. The structure is VASP's relaxed one, with no thermal motion, so the temperature enters only by the Fermi function. Spin–orbit coupling, localisation beyond the cell, and a real sample's impurities, voids and surfaces are left out.", "known_error": "It narrowly missed our bar on 93 measured amorphous metals with under 40% of Mn, Fe and Co. It was about 10% low on average, and the root-mean-square error of the logarithm was 26% (32% among films), against 53% for one constant. By a split made afterwards, the 71 that are based on transition metals give 21% against 28%, with 83% of clearly different pairs in the right order, where our bar is 85%. All ten that measure over 300 µΩ cm came out at 0.4 to 0.7 of that. Only one of the 93 held nitrogen, and none was a boride or phosphide of an early transition metal.", "cautions": ["Some of these results are doubtful; see the notes after them."], "at_300_k_microohm_cm": 153.0, "at_other_broadenings_microohm_cm": {"0.05 eV": 163.0, "0.2 eV": 146.0, "0.4 eV": 144.0}, "notes_on_the_results": {"cautions": ["In this cell, Bragg reflections are stronger than in most of our glasses, and such partial order can lower the resistivity.", "Among the checked alloys that were calculated at 100 to 200 µΩ cm, one constant did as well as this method (22%), so a small difference from another such alloy may not be real."]}}, "density_of_states": {"method": "Our sums over the same levels, in r²SCAN without spin, by our plane-wave PAW DFT code, each broadened by exp(−x²/s²) with s = 0.15 eV, and counting both spins.", "known_error": "It wasn't checked against measurements. A measured Sommerfeld coefficient is larger than the bare one, by the electrons' coupling to vibrations and spins.", "at_the_fermi_level_per_ev_and_atom": 0.76}, "run_times": ["r²SCAN ground state and Kubo–Greenwood sums in our DFT code (100 atoms): 347 s on 16 vCPUs (AMD EPYC)."]}